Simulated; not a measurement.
{"material": "amorphous In₅₀Ga₂₆Zn₁₅Sn₉ oxide", "family": "amorphous oxide semiconductors", "design": {"base": "In", "second": "Ga", "second_percent": 26, "third": "Zn", "third_percent": 15, "fourth": "Sn", "fourth_percent": 9}, "nominal_atomic_percent": {"Ga": 10.53, "In": 20.24, "O": 59.51, "Sn": 3.64, "Zn": 6.07}, "method": "One cell of this glass, which learned potentials quenched from the melt and DFT then relaxed. One cell's values scatter about the glass's. Springs kept the hot anions from pairing. So fast a quench leaves more disorder than a real glass has, and the composition may really crystallise or unmix. VASP then calculated the cells in r²SCAN+rVV10 at one k-point, without spin. A cell counts as relaxed if no force is over 0.15 eV/Å. A learned potential proposes how the ions follow a strain or a field, and directions in which it slides are pinned. That can leave one cell's modulus a fifth too high. The moduli are Voigt's averages, an upper bound. Neighbours are counted within 1.32 times the cation's usual distance to its three nearest anions, and their means are over the cations. The mean bond length averages each kind of bond's median. The formation energy is from the elements' crystals and molecules, whose runs had their own cutoff and k-meshes, with no correction. The electrons' responses are plain r²SCAN's. The spectrum is of independent electrons on a finer mesh, with the empty bands raised by HSE06's shift. Tauc's line is fitted where α is 30,000 to 200,000 per cm, and no gap is given where it ends well below the cells' lowest transitions. The index is at 633 nm, from ε∞ in a finite field, with that spectrum's dispersion.", "check_against_measurements": {"summary": "Against measurements on dense films and bulk glasses of oxides and oxynitrides, this method's mean error, and its root-mean-square error in a change, were: density 1% low and 5% (45 cases); Young's modulus 18% low and 21% (29 cases); index 1% high and 3% (34 cases); dielectric constant κ 3% low and 37% (76 cases); Tauc gap 13% low and 23% (31 cases, and 1 with no value). Over amorphous materials of all sorts, they were 1% high and 2% for 50 bond lengths, and 1% high and 13% for 53 coordination numbers. No formation energy or thermal conductivity was compared.", "properties": {"density": {"bar": "met", "least_change_taken_as_resolved": "12%"}, "Young's modulus": {"bar": "missed, with an error in a change of 21% (23% among films), against a bar of 11% and 64% for predicting no change", "least_change_taken_as_resolved": "26%"}, "refractive index": {"bar": "missed, with an error in a change of 4.1% among films, against a bar of 3.5% and 19% for predicting no change", "least_change_taken_as_resolved": "7%"}, "dielectric constant κ": {"bar": "missed, with an error in a change of 37% (45% among films), against a bar of 15% and 90% for predicting no change", "least_change_taken_as_resolved": "57%"}, "mean bond length": {"bar": "missed, with an error in a change of 2.7% among films, against a bar of 2% and 22% for predicting no change", "least_change_taken_as_resolved": "4%"}, "mean coordination number": {"bar": "missed, with an error in a change of 13% (15% among films), against a bar of 10% and 69% for predicting no change", "least_change_taken_as_resolved": "17%"}}}, "atoms_in_the_cell": {"Ga": 10, "In": 20, "O": 59, "Sn": 4, "Zn": 6}, "density_g_per_cm3": 6.496, "youngs_modulus_gpa": 124.335, "mean_coordination": 5.275, "mean_bond_length_angstrom": 2.071, "formation_energy_ev_per_atom": -1.85, "bulk_modulus_gpa": 111.258, "shear_modulus_gpa": 47.321, "failures": [], "structure_from_the_learned_potential": {"cubic_cell_side_angstrom": 10.729, "positions_angstrom": {"Ga": [[5.774, 5.872, 5.569], [8.371, 6.344, 0.321], [2.749, 6.112, 4.39], [2.867, 3.547, 2.17], [7.672, 8.547, 5.602], [5.126, 10.419, 6.176], [2.994, 9.588, 8.12], [9.31, 3.442, 6.852], [5.179, 9.405, 0.541], [7.542, 9.815, 8.402]], "In": [[3.974, 2.854, 5.069], [3.41, 6.083, 0.272], [0.717, 3.14, 4.468], [0.05, 0.757, 1.852], [4.2, 4.185, 8.472], [6.052, 5.368, 2.759], [0.508, 4.527, 9.85], [7.731, 1.163, 0.916], [5.321, 0.516, 3.069], [2.155, 10.456, 4.65], [0.06, 8.746, 10.118], [8.777, 0.615, 4.685], [5.362, 1.238, 9.177], [1.929, 6.786, 7.825], [7.386, 3.917, 9.418], [8.996, 6.766, 7.773], [9.026, 5.815, 4.545], [9.974, 1.462, 9.435], [8.123, 8.639, 2.1], [10.342, 9.75, 7.096]], "O": [[7.035, 3.248, 0.608], [7.956, 0.689, 9.422], [1.397, 7.585, 0.578], [1.757, 4.853, 1.098], [3.971, 2.636, 10.247], [3.331, 10.196, 0.585], [2.198, 1.736, 4.83], [5.12, 5.849, 7.228], [5.939, 9.149, 5.187], [0.096, 0.969, 7.609], [9.633, 2.244, 0.731], [10.099, 1.848, 3.518], [5.221, 1.168, 5.112], [5.789, 10.436, 7.877], [8.474, 9.364, 4.032], [3.263, 0.522, 8.813], [4.36, 2.361, 2.711], [9.783, 7.205, 3.064], [5.138, 5.62, 9.853], [1.957, 7.098, 3.038], [9.315, 3.451, 8.744], [8.555, 5.097, 6.485], [8.334, 2.339, 5.781], [1.267, 8.852, 8.238], [9.252, 8.895, 8.69], [5.632, 4.186, 4.756], [9.341, 7.843, 0.539], [4.169, 7.803, 1.191], [4.351, 4.742, 1.679], [3.673, 9.709, 3.396], [3.242, 3.137, 7.003], [1.894, 6.645, 5.846], [7.889, 4.401, 3.254], [4.569, 6.528, 4.164], [5.726, 0.584, 0.461], [0.349, 3.605, 6.425], [1.858, 2.041, 1.577], [10.575, 4.725, 3.373], [7.733, 5.984, 9.36], [7.127, 6.722, 1.61], [3.329, 9.917, 6.334], [0.046, 6.317, 8.789], [9.478, 7.683, 5.914], [2.494, 5.294, 9.195], [0.651, 0.068, 10.54], [6.289, 8.722, 9.931], [7.256, 1.389, 3.139], [7.109, 7.929, 7.476], [7.114, 6.791, 4.699], [0.197, 10.134, 5.188], [9.025, 10.382, 1.435], [6.079, 9.375, 2.237], [2.591, 4.264, 3.934], [9.804, 5.151, 0.707], [5.971, 3.017, 8.285], [8.268, 10.178, 6.552], [1.028, 9.805, 2.744], [1.194, 2.6, 9.466], [3.744, 7.949, 8.587]], "Sn": [[2.427, 1.25, 10.513], [5.67, 7.202, 8.711], [0.43, 6.192, 1.974], [2.527, 8.81, 1.869]], "Zn": [[5.199, 2.975, 1.01], [7.129, 2.953, 4.41], [10.404, 8.631, 4.159], [5.122, 8.325, 3.659], [1.542, 2.293, 7.397], [9.235, 3.609, 2.078]]}}, "structure_relaxed_by_dft": {"cubic_cell_side_angstrom": 10.709, "positions_angstrom": {"Ga": [[5.758, 5.87, 5.56], [8.342, 6.325, 0.312], [2.731, 6.113, 4.38], [2.856, 3.551, 2.169], [7.659, 8.53, 5.583], [5.124, 10.404, 6.165], [3.001, 9.575, 8.108], [9.298, 3.434, 6.847], [5.173, 9.383, 0.533], [7.525, 9.785, 8.394]], "In": [[3.962, 2.855, 5.057], [3.402, 6.07, 0.275], [0.712, 3.14, 4.464], [0.05, 0.757, 1.846], [4.189, 4.176, 8.467], [6.036, 5.348, 2.746], [0.507, 4.505, 9.834], [7.714, 1.163, 0.925], [5.32, 0.513, 3.069], [2.153, 10.438, 4.635], [0.057, 8.744, 10.107], [8.775, 0.609, 4.671], [5.355, 1.243, 9.162], [1.923, 6.779, 7.83], [7.379, 3.906, 9.416], [8.984, 6.752, 7.755], [9.009, 5.795, 4.531], [9.954, 1.454, 9.414], [8.114, 8.616, 2.097], [10.325, 9.715, 7.075]], "O": [[7.025, 3.254, 0.628], [7.933, 0.689, 9.412], [1.402, 7.566, 0.56], [1.747, 4.843, 1.099], [3.954, 2.646, 10.232], [3.32, 10.172, 0.557], [2.184, 1.733, 4.844], [5.089, 5.841, 7.219], [5.926, 9.138, 5.16], [0.094, 0.956, 7.591], [9.611, 2.238, 0.721], [10.079, 1.854, 3.503], [5.217, 1.179, 5.103], [5.767, 10.408, 7.874], [8.468, 9.349, 4.019], [3.255, 0.547, 8.777], [4.342, 2.35, 2.718], [9.752, 7.189, 3.058], [5.135, 5.604, 9.849], [1.938, 7.097, 3.022], [9.304, 3.449, 8.74], [8.52, 5.088, 6.472], [8.327, 2.322, 5.772], [1.267, 8.838, 8.232], [9.232, 8.868, 8.68], [5.615, 4.18, 4.743], [9.341, 7.812, 0.544], [4.168, 7.786, 1.196], [4.345, 4.73, 1.674], [3.666, 9.699, 3.373], [3.252, 3.122, 6.995], [1.9, 6.694, 5.841], [7.871, 4.397, 3.252], [4.557, 6.517, 4.148], [5.705, 0.6, 0.468], [0.36, 3.606, 6.424], [1.857, 2.029, 1.582], [10.56, 4.724, 3.37], [7.702, 5.979, 9.325], [7.097, 6.713, 1.602], [3.322, 9.893, 6.312], [0.043, 6.294, 8.773], [9.484, 7.675, 5.905], [2.486, 5.279, 9.181], [0.655, 0.067, 10.523], [6.301, 8.705, 9.909], [7.253, 1.383, 3.133], [7.09, 7.908, 7.447], [7.107, 6.788, 4.683], [0.196, 10.134, 5.173], [9.012, 10.355, 1.417], [6.08, 9.365, 2.226], [2.579, 4.263, 3.942], [9.775, 5.129, 0.698], [5.966, 3.016, 8.275], [8.25, 10.161, 6.543], [1.016, 9.778, 2.734], [1.192, 2.586, 9.447], [3.75, 7.938, 8.603]], "Sn": [[2.422, 1.251, 10.49], [5.67, 7.176, 8.702], [0.412, 6.186, 1.953], [2.52, 8.795, 1.851]], "Zn": [[5.187, 2.945, 1.015], [7.106, 2.942, 4.413], [10.405, 8.607, 4.151], [5.113, 8.3, 3.631], [1.561, 2.259, 7.377], [9.212, 3.591, 2.083]]}}, "run_times": ["melt and quench on the learned potential PET-MAD-S 1.6 (with VASP's single points, to correct its pressure), 6 runs (99 to 101 atoms): 2,676 to 5,544 s each on 16 vCPUs (AMD EPYC, Intel Xeon).", "r²SCAN+rVV10 relaxation in VASP, 6 runs (99 to 101 atoms): 3,470 to 10,617 s each on 16 vCPUs (AMD EPYC, Intel Xeon).", "r²SCAN response to a field in VASP, 4 runs (99 to 101 atoms): 2,036 to 5,368 s each on 16 vCPUs (AMD EPYC, Intel Xeon).", "r²SCAN+rVV10 force constants in VASP, 4 runs (99 to 101 atoms): 1,707 to 2,677 s each on 16 vCPUs (AMD EPYC, Intel Xeon).", "r²SCAN+rVV10 elastic constants in VASP, 6 runs (99 to 101 atoms): 2,658 to 4,852 s each on 16 vCPUs (AMD EPYC, Intel Xeon).", "HSE06 levels in VASP, 4 runs (99 to 101 atoms): 322 to 504 s each on 16 vCPUs (AMD EPYC, Intel Xeon).", "r²SCAN optical spectrum in VASP, 4 runs (99 to 101 atoms): 1,495 to 2,657 s each on 16 vCPUs (AMD EPYC, Intel Xeon)."]}